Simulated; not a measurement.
{"formula": "In2Te3", "space_group": "Imm2", "property": "a U for most anions' p and metals' d shells, and the gap", "method": {"name": "ACBN0, starting from the crystal as relaxed in r²SCAN+rVV10", "program": "Octopus 16.4; Quantum ESPRESSO 7.5", "run_in": "PBEsol+U by ACBN0", "as_run": ["Octopus calculated a U, less its J, for each shell below, from its own orbitals and occupations by ACBN0, self-consistently in PBEsol, without spin or spin–orbit coupling and with no atom moved."], "by_quantity": ["band gap: PBEsol with ACBN0's U's"], "in_general": "ACBN0 gives most anions' p shells and most metals' filled or filling d shells a U, from their Hartree–Fock energy, self-consistently in PBEsol without spin–orbit coupling. Its orbitals aren't orthogonalised, which can change gaps by 1 eV. A magnet starts from its ground state's order, and its orbitals' states aren't searched. On 67 crystals, four magnetic, our tests missed measured gaps by 0.5 eV on average, and by up to 2.4. Octopus calculates the U's and the bands, and Quantum ESPRESSO checks the gap with the same U's. Our own scripts read the gaps from them.", "caveats": ["The real crystal is zinc blende with a third of its In sites empty, at random or in a large superstructure. This is a small ordered model of it, in Imm2."]}, "notes": ["Octopus calculated a U, less its J, for each shell below, from its own orbitals and occupations by ACBN0, self-consistently in PBEsol, without spin or spin–orbit coupling and with no atom moved.", "The band edges were sought on the k-mesh, and at the ground state's own edges and nearest valleys."], "values": {"band_gap_by_ACBN0_in_eV": 0.7, "mean_U_of_the_most_electronegative_anion's_p_shell_by_ACBN0_in_eV": 3.9}, "structure": {"cell": {"a": 4.377, "b": 13.18, "c": 6.246}, "sites": [["In", "4d", 0, 0.16, 0], ["Te", "2a", 0, 0, 0.2784], ["Te", "4d", 0, 0.3502, 0.2086]], "relaxed_in": "r²SCAN+rVV10", "starting_structure": "a calculated one from the Materials Project"}, "notes_on_the_results": {"notes": ["Hubbard U: In 4d 16.06, Te1 5p 3.73 and Te2 5p 4.04 eV. No other shell gets one. A state counts towards a U by its share on that shell, so the U is smaller, often by half, where the shell's band mixes with another.", "Band gap: those U's give 0.70 eV (Quantum ESPRESSO, which checks it, gives 0.71 eV). It is indirect, and the least direct one is 0.75 eV. In plain PBEsol, on the same structure, the gap is 0.09 eV."]}, "run_times": {"this_calculation": ["Octopus, PBEsol ACBN0 self-consistent DFT+U ground state with a second run without U (5 atoms, 32 k-points, 46×26×46 real-space grid): 9.4 min on 16 vCPUs (Intel Xeon)."]}}